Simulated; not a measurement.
{"formula": "Nb2Pd", "space_group": "P4/nmm", "property": "plasma frequency and Fermi velocity", "method": {"name": "r²SCAN", "program": "The DFT code and BoltzTraP2 26.3.1", "known_error": "In our tests on 28 metals, its plasma frequencies missed the measured ones by 13% in the median and were mostly too high, most of all in the magnets Fe and FeSn, at 1.7 and 2.6 times the measured."}, "notes": ["BoltzTraP2 interpolated the bands from 1245 irreducible k-points. The sums over the Fermi surface are at 300 K, without spin–orbit coupling. The plasma frequency is Drude's, unscreened. All electrons are taken to have one mean free path λ, which isn't calculated. Correlations that make electrons heavier are left out."], "structure": {"origin_choice": 2, "cell": {"a": 3.3, "c": 9.364}, "sites": [["Nb", "2c", 0.25, 0.25, 0.0847], ["Nb", "2c", 0.25, 0.25, 0.7343], ["Pd", "2c", 0.25, 0.25, 0.4149]], "relaxed_in": "r²SCAN", "starting_structure": "a calculated one from the Alexandria database"}, "values": {"plasma_frequency_eV": 4.92, "rms_fermi_velocity_1e5_m_per_s": 4.54, "resistivity_times_mean_free_path_1e-16_ohm_m2": 10.0, "lowest_plasma_frequency_eV": 3.94, "highest_plasma_frequency_eV": 5.34, "resistivity_times_mean_free_path_along_best_axis_1e-16_ohm_m2": 8.48, "resistivity_times_mean_free_path_along_worst_axis_1e-16_ohm_m2": 15.8}, "ground_state": {"method": "r²SCAN", "program": "dft", "energy_above_hull_meV_per_atom": 12, "magnetic_order": "none"}, "notes_on_the_results": {"notes": ["The plasma frequency is 5.34 eV in the ab plane and 3.94 along c, with a root mean square of 4.92. On their own k-mesh, these sums have 0.76 states per eV and atom at the Fermi level.", "The resistivity times λ is 8.48 × 10⁻¹⁶ Ω m² in the ab plane and 15.8 along c, with a harmonic mean of 10.0.", "The remaining notes are on the crystal's structure and ground state.", "The crystal lies 12 meV per atom above another structure of this formula, one from the Materials Project in space group Fmmm."]}, "run_times": {"this_property": ["r²SCAN single point with band energies, 5 runs (6 atoms, 432 k-points): from 13 s (bands at 84 k-points) to 23 s (bands at 320 k-points) on 4 vCPUs (AMD EPYC), summing to 91 s.", "r²SCAN single point with band energies, 2 runs (6 atoms, 432 k-points): 10 s (bands at 480 k-points) and 12 s (bands at 1,245 k-points) on 16 vCPUs (AMD EPYC).", "BoltzTraP2, band interpolation and Boltzmann transport, 4 runs (6 atoms, 5 bands): from 6 s (84 irreducible k-points) to 17 s (1,245 irreducible k-points) on 4 vCPUs (AMD EPYC), summing to 37 s.", "Together these used 14 vCPU-minutes."]}}